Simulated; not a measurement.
{"formula": "Ca2Fe2O5", "space_group": "Pnma", "property": "lattice thermal conductivity", "of": {"temperature_K": 600}, "method": {"name": "the phonons' Boltzmann equation with three-phonon, four-phonon and isotope scattering but none by spins, and wave-like tunnelling between branches, on forces from r²SCAN+U", "program": "The DFT code, phono3py 4.13 and FourPhonon 1.3, with our own scripts for the force constants", "known_error": "In our test of r²SCAN near 300 K on 7 crystals with such strongly damped phonons, it was typically a factor of 1.4 from the measured value, and mostly too low. None of those was a metal or a magnet, or held hydrogen."}, "notes": ["The conductivity is a mean over directions, for the perfect lattice as it is at 0 K, whether or not that survives to this temperature.", "The force constants were fitted to the forces in 40 randomly displaced supercells, with Born charges found by perturbation theory with PBEsol+U, on the crystal as relaxed in that, with a U of 3.5 eV on Fe.", "The forces are those of the antiferromagnetic state that was calculated, at 0 K. Heat that the spins carry is left out, and so is their scattering of phonons. That scattering would lower the lattice's part, above all where the spins are disordered. In our test at 300 K, MnF₂, MnO and MnTe, and NiO and Fe₂O₃ with a U, came out at 0.7 to 1.4 times their measured conductivities, but Cr₂O₃ at 3.4 times.", "The strongest bonds set the cubic forces' share, which says little of a loosely held atom.", "The carriers' medians are weighted by the heat that each mode carries, and that of the free path needn't be the product of the other two. These medians follow whichever modes still carry the heat, so more scattering can raise them.", "Branches are counted from the lowest at each wavevector.", "The phonons' mesh has 147 wavevectors, and a listed mode's share of the heat is that of all its equivalent wavevectors together. The modes nearest Γ also stand for the longer waves that the mesh misses, so their shares, and those of the lowest frequencies, depend on the mesh.", "Tunnelling between branches is in the conductivity, and is left out of the shares of the heat and of the medians.", "An element's sites are numbered in the order in which the structure lists them.", "The heat capacity and the diffusivity too are the vibrations' alone.", "Wavevectors q are in the reciprocal axes of the conventional cell.", "The remaining notes are on the crystal's structure and ground state.", "In our tests on oxides, the gap in r²SCAN with a U missed measured ones by 0.5 eV on average, and was about as often too wide as too narrow.", "r²SCAN+U can choose the wrong magnetic order, or give one to a crystal that really has none."], "caution": "Some of these results are doubtful; see the notes after them.", "structure": {"cell": {"a": 5.449, "b": 14.69, "c": 5.594}, "sites": [["Ca", "8d", 0.0282, 0.1083, 0.4785], ["Fe", "4a", 0, 0, 0], ["Fe", "4c", 0.054, 0.25, 0.9361], ["O", "4c", 0.4002, 0.25, 0.8723], ["O", "8d", 0.0299, 0.6406, 0.9229], ["O", "8d", 0.2285, 0.5179, 0.2714]], "relaxed_in": "r²SCAN+U (U = 2.5 eV on Fe)", "starting_structure": "a measured one from the Crystallography Open Database"}, "values": {"conductivity_W_per_m_K": 2.2, "conductivity_by_axis_W_per_m_K": {"a": 2.1, "b": 2.4, "c": 2.3}, "isotopically_pure_conductivity_W_per_m_K": 2.2, "conductivity_in_100_nm_grains_W_per_m_K": 2.0, "conductivity_by_axis_within_one_100_nm_grain_W_per_m_K": {"a": 1.9, "b": 2.1, "c": 2.0}, "frequency_below_which_heat_is_carried_in_100_nm_grains_cm-1": {"50%": 72, "90%": 393}, "percent_of_heat_by_the_lowest_three_branches_in_100_nm_grains": 51, "lattice_thermal_diffusivity_mm2_per_s": 0.71, "isochoric_heat_capacity_MJ_per_m3_K": 3.13, "heat_carriers": {"median_free_path_nm": 10, "median_speed_km_per_s": 3.5, "median_lifetime_ps": 3.0, "percent_of_heat_capacity_that_carries_half_the_heat": 0.39}, "frequency_below_which_heat_is_carried_cm-1": {"50%": 60, "90%": 324}, "percent_of_heat_by_frequency_cm-1": {"0 to 100": 72, "100 to 200": 12, "200 to 300": 5, "300 to 400": 3, "400 to 500": 3, "500 to 600": 3, "over 600": 2}, "percent_of_heat_by_branch": {"1": 19, "2": 29, "3": 11, "4": 6, "5": 7, "6": 1, "7 to 108": 27}, "modes_that_carry_the_most_heat": [{"branch": 2, "at": "q = (0, 0, 1/7)", "equivalent_wavevectors": 2, "frequency_cm-1": 35, "speed_km_per_s": 4.0, "lifetime_ps": 18, "percent_of_heat": 5.5}, {"branch": 2, "at": "q = (0, 1/3, 0)", "equivalent_wavevectors": 2, "frequency_cm-1": 31, "speed_km_per_s": 4.0, "lifetime_ps": 19, "percent_of_heat": 5.2}, {"branch": 1, "at": "q = (0, 1/3, 0)", "equivalent_wavevectors": 2, "frequency_cm-1": 30, "speed_km_per_s": 3.9, "lifetime_ps": 20, "percent_of_heat": 5.1}, {"branch": 2, "at": "q = (1/7, 0, 0)", "equivalent_wavevectors": 2, "frequency_cm-1": 35, "speed_km_per_s": 3.7, "lifetime_ps": 13, "percent_of_heat": 3.5}, {"branch": 2, "at": "q = (1/7, 1/3, 0)", "equivalent_wavevectors": 4, "frequency_cm-1": 44, "speed_km_per_s": 3.7, "lifetime_ps": 8.0, "percent_of_heat": 3.5}, {"branch": 3, "at": "q = (0, 1/3, 0)", "equivalent_wavevectors": 2, "frequency_cm-1": 54, "speed_km_per_s": 6.6, "lifetime_ps": 4.4, "percent_of_heat": 3.3}, {"branch": 2, "at": "q = (1/7, 0, 1/7)", "equivalent_wavevectors": 4, "frequency_cm-1": 48, "speed_km_per_s": 3.7, "lifetime_ps": 7.0, "percent_of_heat": 3.1}, {"branch": 2, "at": "q = (0, 1/3, 1/7)", "equivalent_wavevectors": 4, "frequency_cm-1": 42, "speed_km_per_s": 3.6, "lifetime_ps": 7.0, "percent_of_heat": 2.9}], "heat_capacity_weighted_anharmonic_linewidth_percent_of_frequency": 7.6, "cubic_forces_at_classical_thermal_displacements_percent_of_harmonic": 25, "four_phonon_percent_of_heat_carrying_phonons_scattering": 13, "tunnelling_percent_of_conductivity": 43}, "ground_state": {"method": "r²SCAN+U", "program": "dft", "energy_above_hull_meV_per_atom": 0, "magnetic_order": "antiferromagnetic"}, "notes_on_the_results": {"notes": ["The conductivity would be 9% higher without four-phonon scattering, and unchanged in the relaxation-time approximation.", "Our own correction for the longest sound waves, which phono3py's mesh samples poorly, gives 12% of the conductivity.", "The grains' walls are taken to scatter every phonon. The conductivity in grains includes 0.96 W/(m K) of tunnelling, which was calculated again with the walls' scattering added to the modes' widths. The values by axis within one grain include tunnelling.", "Tunnelling isn't calculated again for the mean values without four-phonon scattering and with one isotope of each element, but is held at 0.96 W/(m K).", "By the fitted force constants, the lowest optical mode at Γ is 73 cm⁻¹, moving the atoms mostly along a, with 44% of its kinetic energy on Ca, 32% on Fe (32% on Fe1) and 24% on O (17% on O3); and the lowest mode of the waves that double the cell, at q = (0, 1/2, 0), is 44 cm⁻¹, moving the atoms mostly along a, with 40% of its kinetic energy on Fe (22% on Fe1 and 17% on Fe2), 33% on Ca and 28% on O (13% on O3 and 10% on O2). A mode can be low because its atoms are heavy, so these shares needn't show which atom is held most loosely.", "At 600 K its phonons are strongly damped. Heat then also shifts their frequencies, which is left out, and can change the value by a third or more.", "A separate calculation of its harmonic spectrum, by frozen waves, found no imaginary mode at its own wavevectors."]}, "run_times": {"this_property": ["Drawing of randomly displaced supercells: 3 s on 4 vCPUs (AMD EPYC).", "r²SCAN+U single point, 44 runs (spin-polarised): from 21 s (108 atoms, 2 k-points) to 3.8 min (180 atoms, 2×2×2 k-mesh) on 16 vCPUs (AMD EPYC), summing to 44 min.", "PBEsol+U single point (36 atoms, 24 k-points, spin-polarised): 47 s on 4 vCPUs (AMD EPYC).", "PBEsol+U single point (36 atoms, 100 k-points, spin-polarised): 30 s on 16 vCPUs (AMD EPYC).", "PBEsol+U relaxation (36 atoms, 24 k-points, spin-polarised, 5 steps): 26 s on 16 vCPUs (AMD EPYC).", "PBEsol+U single point with band energies, 3 runs (36 atoms, 100 k-points, spin-polarised): from 52 s (bands at 25 k-points) to 67 s (bands at 64 k-points) on 16 vCPUs (AMD EPYC), summing to 2.9 min.", "PBEsol+U DFPT permittivity and Born charges with their ground state (36 atoms, 32 k-points, 256-point k-mesh for the field's response in a reduced basis, spin-polarised): 12 min on 32 vCPUs (AMD EPYC).", "phono3py and FourPhonon, phonon Boltzmann transport with three-phonon scattering and randomly sampled four-phonon processes, after a fit of force constants to given forces (36 atoms, 147 three-phonon q-points): 9.5 min on 16 vCPUs (AMD EPYC).", "Together these used 22 vCPU-hours."]}}